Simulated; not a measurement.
{"formula": "C6H6AgLiN4", "space_group": "P2_1/c", "property": "effective masses", "method": {"name": "r²SCAN+rVV10 without spin–orbit coupling or phonons, as the bare bands' conductivity masses, averaged over each edge's carriers at 300 K", "program": "The DFT code and BoltzTraP2 26.3.1", "known_error": "In our tests against HSE06 with spin–orbit coupling, r²SCAN's mean masses were 8% off for the electrons of 12 semiconductors and 13% off for the holes of nine, which were mostly too light."}, "notes": ["A carrier's mass is the harmonic mean over directions.", "The distance to the next band is the least at one k-point, among the states within 0.1 eV of the edge.", "Values are capped at 50 mₑ. A heavier mass is only rough, and the interpolation's noise can make it far too light.", "Coordinates of k are in the reciprocal axes of the conventional cell.", "The remaining notes are on the crystal's structure and ground state.", "The gap in r²SCAN+rVV10 is typically 20 to 30% too narrow, by our tests."], "caution": "The crystal's structure or ground state is in some doubt; see the notes after the results.", "structure": {"cell": {"a": 7.579, "b": 17.57, "c": 6.66, "beta": 93.02}, "sites": [["Li", "4e", 0.0784, 0.0824, 0.2389], ["Ag", "4e", 0.5221, 0.7168, 0.4002], ["C", "4e", 0.1085, 0.6766, 0.7928], ["C", "4e", 0.1081, 0.5948, 0.8038], ["C", "4e", 0.3048, 0.65, 0.3358], ["C", "4e", 0.3174, 0.0604, 0.866], ["C", "4e", 0.3033, 0.2032, 0.4876], ["C", "4e", 0.4218, 0.0331, 0.7068], ["N", "4e", 0.1099, 0.5294, 0.8121], ["N", "4e", 0.1722, 0.6177, 0.3064], ["N", "4e", 0.2338, 0.0823, 0.9937], ["N", "4e", 0.21, 0.1564, 0.4193], ["H", "4e", 0.111, 0.7002, 0.9441], ["H", "4e", 0.0104, 0.1963, 0.7913], ["H", "4e", 0.2246, 0.6956, 0.7162], ["H", "4e", 0.3326, 0.0114, 0.5861], ["H", "4e", 0.5093, 0.5124, 0.2627], ["H", "4e", 0.5006, 0.5798, 0.8507]], "relaxed_in": "r²SCAN+rVV10", "starting_structure": "a measured one from the Crystallography Open Database"}, "values": {"electron_mass_mₑ": 1.5, "electron_masses_by_direction_mₑ": {"at 7° from c": 0.64, "at 7° from the normal to the bc plane": 2.5, "along b": 40}, "electron_density_of_states_mass_mₑ": 2.4, "effective_density_of_conduction_states_at_300_K_per_cm3": 9.2e+19, "conduction_bottom_at": "zone-boundary point k = (0.5, 0, 0)", "distance_to_the_next_conduction_band_eV": 0.0, "hole_mass_mₑ": 2.5, "hole_masses_by_direction_mₑ": {"along c": 0.85, "normal to the bc plane": 45, "along b": "over 50"}, "hole_density_of_states_mass_mₑ": 5.5, "effective_density_of_valence_states_at_300_K_per_cm3": 3.3e+20, "valence_top_at": "Γ", "distance_to_the_next_valence_band_eV": 0.0}, "ground_state": {"method": "r²SCAN+rVV10", "program": "dft", "energy_above_hull_meV_per_atom": 265, "magnetic_order": "none"}, "notes_on_the_results": {"notes": ["Holes, whose edge lies at Γ: 0.85 mₑ along c, 44.8 normal to the bc plane and 140 along b, with a harmonic mean of 2.50. Their density-of-states mass, with all bands and valleys, is 5.54 mₑ. At the edge's own wavevector, the next band lies 0.01 eV lower. Among the states within 0.1 eV of the edge, that vertical distance falls to zero.", "The remaining notes are on the crystal's structure and ground state.", "The crystal's relaxation moved far from the starting structure.", "Its volume ends 12% smaller and its cell's c ends 10% shorter than in the measured structure from which it began. The calculation leaves out thermal and zero-point expansion."]}, "run_times": {"this_property": ["r²SCAN+rVV10 single point with band energies, 5 runs (72 atoms, 12 k-points): from 24 s (bands at 28 k-points) to 2.0 min (bands at 320 k-points) on 16 vCPUs (AMD EPYC), summing to 6.5 min.", "BoltzTraP2, band interpolation and Boltzmann transport (72 atoms, 4 bands, 357 irreducible k-points): 3 s on 4 vCPUs (AMD EPYC).", "Together these used 1.7 vCPU-hours."]}}